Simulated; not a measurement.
{"formula": "SrCa2YPt", "space_group": "P4/mmm", "property": "relaxed structure and formation energy", "method": {"name": "r²SCAN", "program": "our DFT code", "known_error": "On alloys and other crystals with few anions or none in our tests, it missed measured formation enthalpies by 0.05 eV per atom and volumes by 1.5% on average. Its competing phases and elements may have used any of our builds. Put on one zero, their energies agreed within 0.13 meV per atom in nine of ten, but about one magnetic run in fifty ended in another state."}, "notes": ["A learned potential took the relaxation's first steps, and DFT finished it. No distortion of lower symmetry was looked for, except any that an order of spins or orbitals brings, so the crystal may be unstable against one.", "The values with spin–orbit coupling rest on a further run, with no atom moved. All the others leave it out. In our tests on six compounds, our DFT code and VASP differed by 0.01 eV per atom on average in the coupling's effect on the formation energy.", "The hull is built from a list of measured and predicted phases of these elements, in the same method. Most of those were relaxed by a learned potential and then loosely by DFT, which in a few left the potential's cell as it was.", "In our tests the cohesive energies of 22 transition metals missed by 0.4 eV per atom on average, and a compound carries its elements' errors in proportion.", "The states at the Fermi level are averaged over about 0.1 eV.", "Our list of phases has no other structure of this formula, so none was compared."], "values": {"formation_energy_eV_per_atom": -0.477, "energy_above_hull_meV_per_atom": 84, "cohesive_energy_eV_per_atom": 3.63, "band_gap_eV": 0.0, "states_at_fermi_level_per_eV_per_atom": 0.59, "unenhanced_sommerfeld_coefficient_mJ_per_K2_per_mol_of_atoms": 1.39, "density_g_per_cm3": 4.13, "volume_Å3_per_atom": 36.31, "magnetic_order": "none", "formation_energy_with_spin_orbit_eV_per_atom": -0.459, "band_gap_with_spin_orbit_eV": 0.0, "states_at_fermi_level_with_spin_orbit_per_eV_per_atom": 0.6, "dimensions_of_bonding": 3, "is_polar": false, "nearest_neighbours_Å": {"Y–Pt": 2.73, "Ca–Pt": 2.88, "Sr–Ca": 3.97}, "neighbours": {"Sr": "8 Ca at 3.97 Å and 4 Y at 4.07 Å [cuboctahedron]", "Ca": "2 Pt at 2.88 Å (180° apart), 4 Sr at 3.97 Å and 4 Y at 3.97 Å", "Y": "2 Pt at 2.73 Å (180° apart), 8 Ca at 3.97 Å and 4 Sr at 4.07 Å", "Pt": "2 Y at 2.73 Å and 4 Ca at 2.88 Å"}, "lowest_mixture_of_other_formulas": [{"formula": "Ca5Pt2", "space_group": "C2/c", "share_of_atoms": 0.35, "formation_energy_eV_per_atom": -0.738, "structure_is_from": "the Materials Project"}, {"formula": "Sr2Ca", "space_group": "P-3m1", "share_of_atoms": 0.3, "formation_energy_eV_per_atom": -0.01, "structure_is_from": "our own calculations"}, {"formula": "Y2Pt", "space_group": "Pnma", "share_of_atoms": 0.3, "formation_energy_eV_per_atom": -0.998, "structure_is_from": "the Materials Project"}, {"formula": "Ca", "share_of_atoms": 0.05}], "energy_above_that_mixture_meV_per_atom": 84}, "structure": {"cell": {"a": 5.762, "c": 5.467}, "sites": [["Sr", "1a", 0, 0, 0], ["Ca", "2e", 0, 0.5, 0.5], ["Y", "1c", 0.5, 0.5, 0], ["Pt", "1d", 0.5, 0.5, 0.5]], "relaxed_in": "r²SCAN", "before_relaxation": {"source": "a calculated one from the Alexandria database", "space_group": "P4/mmm", "cell": {"a": 5.747, "c": 5.516}, "sites": [["Sr", "1a", 0, 0, 0], ["Ca", "2e", 0, 0.5, 0.5], ["Y", "1c", 0.5, 0.5, 0], ["Pt", "1d", 0.5, 0.5, 0.5]]}}, "notes_on_the_results": {"notes": ["The formation energy is relative to fcc Sr (ferromagnetic in r²SCAN, unlike the real metal; the moments lower that metal by about 8 meV per Sr atom), fcc Ca, hcp Y (ferromagnetic in r²SCAN, unlike the real metal; the moments lower that metal by about 40 meV per Y atom) and fcc Pt.", "No lower state came from starting with parallel or opposed spins."]}, "run_times": {"relaxation_and_ground_state": ["The learned potential PET-MAD, first guess at the structure, which DFT may not use (5 atoms): 10 s on 4 vCPUs (AMD EPYC).", "Our DFT code, r²SCAN single point, 12 runs: from 4 s (5 atoms, 200 k-points, light settings) to 46 s (10 atoms, 90 k-points, spin-polarised, light settings) on 4 vCPUs, summing to 2.9 min.", "Our DFT code, r²SCAN relaxation (5 atoms, 200 k-points, 5 steps): 11 s on 4 vCPUs (AMD EPYC).", "Our DFT code, r²SCAN relaxation (5 atoms, 490 k-points, 4 steps): 8 s on 16 vCPUs (AMD EPYC).", "Our DFT code, r²SCAN single point with band energies (5 atoms, 250 k-points, bands at 138 k-points): 8 s on 4 vCPUs (AMD EPYC).", "Our DFT code, r²SCAN single point with density of states (5 atoms, 108 k-points, 864-point k-mesh for the density of states): 9 s on 4 vCPUs (AMD EPYC).", "Our DFT code, r²SCAN+SOC single point with density of states (5 atoms, 108 k-points, 864-point k-mesh for the density of states): 17 s on 16 vCPUs (Intel Xeon).", "Together these used 21 vCPU-minutes."]}}